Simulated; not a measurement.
{"material": "amorphous Ta₅₈Bi₁₉Ti₁₆Hf₇ oxide", "nominal_atomic_percent": {"Bi": 5.95, "Hf": 2.19, "O": 68.7, "Ta": 18.15, "Ti": 5.01}, "how_its_cells_were_made": "The learned potential PET-MAD-S 1.6 cooled 6 melts of about 100 atoms (starting temperature 4000 to 4400 K) at 88 to 96 K/ps, with its pressure corrected to DFT's, to 45% of their starting temperature, and then to 300 K in a few ps. VASP, in r²SCAN+rVV10 without spin, then relaxed each glass's atoms and volume at 0 K. Springs kept the hot anions from pairing. So fast a quench leaves more disorder than a real glass has, and the composition may really crystallise or unmix.", "cell": "Number 5 of 6. One cell's values scatter about the glass's.", "atoms_in_the_cell": {"Bi": 6, "Hf": 3, "O": 70, "Ta": 18, "Ti": 5}, "structure": {"method": "A learned potential's quench, last relaxed in r²SCAN+rVV10 by our DFT code.", "cubic_cell_side_angstrom": 11.218, "positions_angstrom": {"Bi": [[10.69, 5.37, 2.25], [6.37, 1.46, 4.86], [8.68, 7.36, 0.03], [1.4, 7.14, 10.73], [3.94, 2.55, 0.76], [3.95, 9.19, 1.58]], "Hf": [[1.05, 2.75, 7.42], [4.08, 1.57, 8.14], [0.31, 3.34, 10.96]], "O": [[10.19, 4.45, 4.86], [10.95, 7.05, 9.41], [7.3, 3.34, 9.05], [7.16, 0.22, 10.5], [7.25, 3.51, 5.52], [8.34, 5.08, 7.08], [2.35, 10.08, 3.49], [7.39, 5.33, 10.98], [2.29, 3.35, 11.09], [5.59, 2.29, 7.11], [4.65, 1.55, 10.06], [0.27, 1.63, 0.73], [8.12, 1.12, 6.44], [8.88, 0.16, 1.04], [2.02, 0.24, 9.8], [4.44, 9.48, 10.68], [0.07, 10.59, 7.78], [10.0, 1.86, 3.51], [1.9, 9.49, 0.92], [1.44, 1.36, 4.4], [8.86, 6.91, 4.5], [0.68, 3.65, 2.73], [3.93, 5.19, 3.84], [6.36, 5.98, 4.98], [0.58, 5.36, 0.43], [6.63, 7.73, 0.48], [8.77, 10.85, 8.44], [2.32, 7.7, 2.73], [9.75, 10.82, 4.83], [2.3, 6.39, 6.06], [0.95, 6.03, 3.98], [8.45, 7.08, 9.05], [1.31, 3.75, 5.58], [9.03, 9.33, 6.62], [0.18, 4.68, 7.61], [2.33, 1.07, 7.17], [7.76, 4.64, 3.29], [2.84, 0.78, 1.21], [9.66, 3.82, 0.87], [5.54, 5.17, 1.72], [11.05, 8.6, 4.28], [0.46, 2.53, 9.2], [10.91, 10.56, 10.61], [7.55, 0.71, 3.0], [4.65, 8.23, 7.03], [7.14, 7.71, 7.11], [2.28, 5.89, 9.2], [2.28, 9.9, 6.29], [5.32, 5.05, 7.54], [9.71, 4.54, 9.64], [2.49, 8.78, 8.82], [3.96, 7.14, 0.8], [3.11, 3.41, 8.16], [10.49, 6.74, 6.6], [4.82, 6.9, 9.47], [6.29, 9.49, 8.88], [4.7, 4.55, 10.45], [8.63, 9.23, 10.24], [7.03, 8.96, 4.79], [9.28, 1.92, 10.23], [8.86, 9.46, 2.96], [4.24, 10.78, 8.41], [0.01, 10.69, 2.22], [4.33, 0.47, 4.99], [5.47, 2.91, 3.45], [5.41, 0.13, 0.98], [11.04, 7.79, 1.51], [4.33, 7.87, 4.49], [10.8, 1.73, 6.49], [7.04, 2.61, 0.68]], "Ta": [[9.1, 8.78, 4.68], [3.87, 5.06, 8.89], [7.99, 8.91, 8.34], [0.58, 5.58, 5.83], [9.5, 0.18, 2.9], [5.48, 6.27, 0.15], [6.75, 3.87, 7.39], [8.39, 5.09, 4.96], [1.86, 10.44, 8.11], [9.95, 5.89, 8.34], [2.59, 11.19, 4.94], [5.94, 7.73, 5.63], [1.3, 0.13, 0.34], [0.75, 8.91, 2.66], [8.26, 3.63, 10.81], [2.92, 6.64, 4.23], [9.65, 0.21, 6.69], [9.23, 0.05, 10.3]], "Ti": [[0.28, 2.77, 4.2], [4.41, 8.65, 8.74], [5.79, 4.64, 3.41], [5.39, 10.97, 10.23], [7.04, 0.87, 1.17]]}}, "density": {"method": "The volume that VASP's r²SCAN+rVV10 gave after the learned potential's quench.", "known_error": "It was 4% from the measured density (root mean square) in 45 oxide glasses and dense films.", "g_per_cm3": 7.53}, "thermal_conductivity": {"method": "Calculated by the harmonic theory of Allen and Feldman, in r²SCAN+rVV10 without spin, by our plane-wave PAW DFT code. That relaxed the cell's atoms again at its volume, to 0.003 eV/Å, and found its force constants by perturbation theory, at 500 eV and Γ. They were interpolated to 4×4×4 wavevectors, with the long-ranged forces of the Born charges. A mode's diffusivity sums its couplings to the others by the heat flux, and we gave that sum's delta function a Gaussian's standard deviation of 1 meV, which is four spacings of the lower half of the modes. The modes have Bose–Einstein statistics, and the structure is frozen at every temperature. Anharmonicity, the long free paths of sound waves, any electrons' heat and a film's interfaces are left out.", "known_error": "It usually reads low, and it failed its check on films. For about 55 bulk oxide glasses at room temperature, it gave a median 0.8 of the measured value, and 0.65 to 1.1 for eight in ten. About a quarter of those were measured as diffusivities, which we multiplied by our own heat capacities. For 19 oxide and nitride films the median was 0.8 too, but that range was 0.5 to 1.6, and it predicted the changes between one laboratory's films no better than assuming none. In–Zn and In–Ga–Zn oxides read 0.45 to 0.75, and no oxide of Hf or Zr could be checked. Other temperatures are nearly unchecked, and the cold values can be much lower still, as Si₃N₄'s was at 100 K.", "at_300_k_w_per_m_k": 0.649, "along_x_y_and_z_at_300_k_w_per_m_k": [0.696, 0.647, 0.606], "by_temperature_w_per_m_k": {"100 K": 0.329, "150 K": 0.445, "200 K": 0.533, "250 K": 0.6, "300 K": 0.649, "400 K": 0.714, "500 K": 0.752, "600 K": 0.775}}, "dielectric_response": {"method": "Perturbation theory in r²SCAN+rVV10 by our DFT code, on a shifted 2×2×2 mesh, with the ions' part from the harmonic modes at Γ. One soft mode can dominate that part in a cell.", "known_error": "These weren't themselves checked against measurements. In 356 oxide cells both constants were a median 2% above those of a method in VASP, whose static constant erred by about 25% against measured oxides. That one was 1.6 to 1.8 times too high for five of nine films with much La or Zr, and only 0.4 to 0.6 of the four highest measured constants, those of Nb₂O₅, SrTa₂O₆, LaLuO₃ and a bismuth borate.", "electronic_dielectric_constant": 4.59, "static_dielectric_constant": 21.8, "mean_born_charges_e": {"Bi": 4.52, "Hf": 4.99, "O": -2.54, "Ta": 6.19, "Ti": 4.92}}, "run_times": ["r²SCAN+rVV10 relaxation, perturbation theory with a field and Allen–Feldman sums in our DFT code (102 atoms): 745 s on 16 vCPUs (AMD EPYC)."]}